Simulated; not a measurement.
{"formula": "BaCu2GeSe4", "space_group": "P3_121", "property": "band gap", "method": {"name": "HSE06, without phonons or spin–orbit coupling, but for the values that name the coupling", "program": "dft", "known_error": "In our tests on 80 compounds of Cu or Ag, HSE06 missed the measured gap by 0.35 eV on average, and was usually too narrow."}, "values": {"band_gap_eV": 1.67, "gap_type": "direct", "valence_top_at": "Γ", "conduction_bottom_at": "Γ", "least_direct_gap_eV": 1.67, "band_gap_with_spin_orbit_eV": 1.63}, "measured": ["The measured band gap is 2.03 eV, at room temperature, by optical absorption, on a film, taken here to be of the form with space group P3_121 (Kim et al., Journal of Materials Chemistry A, 2021).", "The measured optical gap is 1.91 eV, at an unstated temperature, taken here to be of the form with space group P3_121 (Wessler et al., Chemistry of Materials, 2018).", "A measured gap includes the effects of vibrations and of spin–orbit coupling, which usually narrow it, and an optical one is lower again by the exciton's binding. Where the gap is indirect, a value that isn't said to be direct or indirect may be the lowest direct gap.", "A measured optical gap includes the effect of vibrations, which usually narrow it, by as much as 1 eV in the widest gaps. The exciton's binding lowers it too, and only some calculations include that. It can lie above a calculated one where the gap is indirect or forbidden, or where it is read from a Tauc plot, which depends on the kind of transition that is assumed.", "Measured: band gap 1.88 eV (powder)."], "structure": {"cell": {"a": 6.493, "c": 16.159}, "sites": [["Ba", "3a", 0.4508, 0, "1/3"], ["Cu", "6c", 0.0752, 0.4289, 0.4217], ["Ge", "3b", 0.2866, 0, "5/6"], ["Se", "6c", 0.0372, 0.5317, 0.0517], ["Se", "6c", 0.1054, 0.7706, 0.4965]], "relaxed_in": "r²SCAN+rVV10", "starting_structure": "a calculated one from the Materials Project"}, "ground_state": {"method": "r²SCAN+rVV10", "program": "dft", "energy_above_hull_meV_per_atom": 10, "band_gap_eV": 0.86, "magnetic_order": "none"}, "notes_on_the_results": {"notes": ["The gap with spin–orbit coupling is HSE06's, less the 0.04 eV that the coupling takes from the gap in r²SCAN on this structure."]}, "run_times": {"this_property": ["HSE06 single point with band energies (24 atoms, 36 k-points, bands at 5 k-points): 2.1 min on 32 vCPUs (AMD EPYC).", "r²SCAN single point, 2 runs (24 atoms): 37 s (36 k-points) and 69 s (72 k-points) on 4 vCPUs (AMD EPYC).", "r²SCAN single point with band energies, 2 runs (24 atoms, 50 k-points): 24 s (bands at 7 k-points) and 50 s (bands at 51 k-points) on 16 vCPUs (AMD EPYC).", "r²SCAN single point with band energies (24 atoms, 50 k-points, bands at 3 k-points): 61 s on 4 vCPUs (AMD EPYC).", "r²SCAN+SOC single point with band energies (24 atoms, 36 k-points, with a search for the band edges over many further k-points): 3.3 min on 16 vCPUs (AMD EPYC).", "Together these used 2.5 vCPU-hours.", "Of these, the runs added for a study of the band edges with spin–orbit coupling (methods run: r²SCAN, r²SCAN+SOC) used 84 vCPU-minutes.", "A calculation may also rest on runs that weren't added for it."]}}